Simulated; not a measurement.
{"material": "Gd₅Si₃ on ZnO(0001)", "family": "contacts to zinc oxide and gallium oxide", "design": {"semiconductor": "ZnO", "face": "(0001)", "contact": "Gd5Si3"}, "name": "Gd₅Si₃ on ZnO(0001)", "semiconductor": "ZnO", "semiconductor_face": "(0001)", "contact": "Gd5Si3", "contact_structure": "relaxed from COD 1533596", "contact_space_group": "P6_3/mcm", "spin": "none, so any magnetic order is left out", "terminating_element": null, "segregated_element": null, "method": "Periodic cells of alternating semiconductor and contact, each with two interfaces and its own orientation of the contact, which takes the strain. The learned potential PET-MAD chose each cell's endings and arrangement. Our DFT code then relaxed all but the semiconductor's middle in r²SCAN (PAW, 480 eV). That build's own runs of the bulk crystals set its energies and levels against tables of the crystals' lattices, energies of formation and HSE06 band edges. A barrier joins r²SCAN's Fermi level to the bulk's HSE06 band edges through the electrostatic potential in that middle, with spin–orbit coupling in the valence edge. It is the named face's, and the interface energy is the mean of that face's and the opposite one's. The interface energy is against the bulk semiconductor and the strained contact, whose strain energy is the learned potential's, at the chemical potentials given, which are in the middle of any range that is left free, and against the pure element for any added atoms. That with no reservoir has each cell at the potentials that favour it least, of those that the two crystals allow. A relaxation has settled once its forces are under 0.12 eV/Å and the next step promises under 0.03 eV, or once they are under 0.35 eV/Å and two steps have gained under 0.03 eV.", "check_against_measurements": {"summary": "This method failed its comparison with measurements on such contacts. Against published electron barriers of 28 contacts on ZnO and β-Ga₂O₃, it was 0.57 eV off (root mean square), and 0.28 eV too low on average. The difference between two contacts was 0.75 eV off, which is worse than the 0.25 eV of predicting none, as it makes barriers vary with the metal far more than measured ones do. Compounds and interface energies are unchecked. That comparison came before the search was made to favour stoichiometric faces, and a rerun of most of its cases was still worse than predicting none. The calculated gaps of ZnO and β-Ga₂O₃ are only 2.50 and 4.19 eV, against a measured 3.35 (as quoted in Allen's thesis, University of Canterbury, 2008) and 4.88 (as quoted by Mock et al., Physical Review B 96, 245205, 2017), so hole barriers are probably too low. So these values are this method's, and aren't known to be a real contact's.", "properties": {}}, "notes": ["on this polar face the barrier is rough, as the potential's slope in the semiconductor's middle is followed in a straight line to the face", "the 4f electrons of Gd are held in the core, as for a trivalent atom", "every interface is clean and at 0 K; the search lets the outer 3 to 4 Å of each crystal mix, which for a reactive metal can take up most or all of the contact, as that may be only 11 Å thick", "the search is short and can miss the lowest arrangement, and the barriers have no image lowering or band bending", "the k-mesh is shifted to leave out the zone's centre, so states at a band's very edge aren't sampled; a negative barrier means that the Fermi level lies in the band, and its size is rough", "VASP supplied the band edges' small steps from the k-mesh to the true extrema, and the spin–orbit shift", "the learned potential was given Y in place of Gd", "in choosing the cells, any more or less O than a stoichiometric face has was priced at whichever end of the semiconductor's range of chemical potentials favours it least", "the search could add or remove outer atoms, so the element that meets the contact needn't be the one that usually ends this face"], "caution": "Some of these results are doubtful; see the notes after them.", "electron_barrier_eV": -0.49, "hole_barrier_eV": 2.99, "hse06_band_gap_eV": 2.5, "interface_energy_J_per_m2": -4.21, "interface_energy_with_no_reservoir_J_per_m2": -2.33, "values_are": "means over the cells", "cells_without_a_result": 0, "barrier_standard_error_eV": 0.27, "barrier_standard_error_is": "from the 0.27 eV by which such a contact's cells usually scatter", "chemical_potentials_against_the_elements_eV": {"Zn": -1.64, "O": -1.64, "Gd": -0.6, "Si": -1.0}, "cells": [{"contact_face": "(0001)", "contact_strains_percent": [0.4, 0.4], "area_angstrom2": 63.6, "formula": "Gd29O63Si14Zn56", "electron_barrier_eV": -0.49, "hole_barrier_eV": 2.99, "interface_energy_J_per_m2": -4.21, "rough_electron_barrier_at_the_opposite_face_eV": null, "depth_of_the_deepest_atom_whose_bonding_differs_from_the_bulks_angstrom": 5.3, "k_mesh": [4, 4, 1], "largest_force_eV_per_angstrom": 0.118, "relaxation_settled": true, "thickest_mixed_layer_angstrom": 5.0, "contact_atoms": 43, "contact_atoms_over_3.6_angstrom_from_the_semiconductors": 13, "structure_from_the_learned_potential": {"lattice_angstrom": [[-1.619, 8.415, 0.0], [-6.478, -5.61, 0.0], [-1.316, -4.83, 39.128]], "species": ["O", "Gd", "O", "Gd", "Si", "Si", "Gd", "Gd", "O", "O", "Zn", "Gd", "Zn", "Zn", "O", "O", "O", "Gd", "Gd", "Zn", "Zn", "Zn", "Zn", "O", "O", "O", "O", "O", "O", "O", "Zn", "Zn", "Zn", "Zn", "Zn", "Zn", "Zn", "O", "O", "O", "O", "O", "O", "O", "Zn", "Zn", "Zn", "Zn", "Zn", "Zn", "Zn", "O", "O", "O", "O", "O", "O", "O", "Zn", "Zn", "Zn", "Zn", "Zn", "Zn", "Zn", "O", "O", "O", "O", "O", "O", "O", "Zn", "Zn", "Zn", "Zn", "Zn", "Zn", "Zn", "O", "O", "O", "O", "O", "O", "O", "Zn", "Zn", "Zn", "Zn", "Zn", "Zn", "Zn", "O", "O", "O", "O", "O", "O", "O", "Zn", "Zn", "Zn", "Zn", "Zn", "Zn", "Zn", "Zn", "Zn", "O", "Zn", "O", "Zn", "O", "Zn", "O", "Zn", "Gd", "O", "O", "Gd", "O", "O", "Gd", "O", "Zn", "O", "Gd", "O", "O", "O", "Gd", "O", "Gd", "Si", "Gd", "Si", "Si", "Gd", "Gd", "Si", "Gd", "Gd", "Gd", "Si", "Si", "Gd", "Gd", "Gd", "Gd", "Si", "Si", "Gd", "Si", "Gd", "Gd", "Si", "Gd", "Gd", "Gd", "Si", "Si"], "cartesian_positions_angstrom": [[-5.111, -2.824, -15.451], [-1.335, 6.44, -14.917], [-5.867, -0.137, -14.714], [-4.109, 1.351, -14.619], [-2.912, 4.205, -14.116], [-1.332, 0.267, -14.035], [-6.339, -1.95, -13.425], [-2.982, -2.191, -12.888], [-4.525, -0.752, -12.473], [-4.924, -3.3, -12.261], [-3.839, 3.105, -12.186], [-7.319, 3.123, -12.074], [-2.275, 1.12, -12.039], [-5.103, 1.038, -11.92], [-6.9, -1.52, -11.282], [-2.622, -2.267, -10.729], [-1.503, 7.283, -10.563], [-4.962, -1.688, -10.359], [-2.034, 5.156, -10.453], [-4.814, 4.077, -10.106], [-1.732, -0.417, -10.078], [-3.476, 1.61, -9.987], [-6.076, 1.601, -9.796], [-1.673, 4.728, -8.33], [-4.882, -1.012, -8.226], [-4.849, 4.645, -8.209], [-1.638, -0.88, -8.16], [-6.408, -3.682, -8.303], [-3.232, 1.882, -8.086], [-6.452, 1.841, -7.947], [-1.534, 2.802, -7.63], [-6.475, -5.508, -7.569], [-3.293, -0.029, -7.484], [-4.869, -2.888, -7.449], [-6.505, -0.09, -7.477], [-3.272, 5.668, -7.518], [-4.824, 2.824, -7.386], [-4.847, -2.806, -5.522], [-6.491, -0.025, -5.538], [-3.249, -0.006, -5.538], [-4.847, 2.811, -5.458], [-0.006, 0.017, -5.575], [-1.607, 2.818, -5.627], [-3.236, 5.618, -5.574], [-6.495, -3.737, -4.899], [-1.638, 4.652, -4.895], [-4.863, -0.934, -4.881], [-6.503, 1.865, -4.907], [-1.606, -0.923, -4.902], [-3.198, 1.871, -4.901], [-4.843, 4.69, -4.874], [-6.478, -3.74, -2.929], [-1.619, 4.675, -2.929], [-4.858, -0.935, -2.929], [-6.478, 1.87, -2.929], [-1.619, -0.935, -2.929], [-3.239, 1.87, -2.929], [-4.858, 4.675, -2.929], [-4.858, -2.805, -2.296], [-6.478, 0.0, -2.296], [-3.239, 0.0, -2.296], [-4.858, 2.805, -2.296], [0.0, 0.0, -2.296], [-1.619, 2.805, -2.296], [-3.239, 5.61, -2.296], [-4.858, -2.805, -0.316], [-6.478, 0.0, -0.316], [-3.239, 0.0, -0.316], [-4.858, 2.805, -0.316], [0.0, 0.0, -0.316], [-1.619, 2.805, -0.316], [-3.239, 5.61, -0.316], [-6.478, -3.74, 0.316], [-1.619, 4.675, 0.316], [-4.858, -0.935, 0.316], [-6.478, 1.87, 0.316], [-1.619, -0.935, 0.316], [-3.239, 1.87, 0.316], [-4.858, 4.675, 0.316], [-6.478, -3.74, 2.296], [-1.619, 4.675, 2.296], [-4.858, -0.935, 2.296], [-6.478, 1.87, 2.296], [-1.619, -0.935, 2.296], [-3.239, 1.87, 2.296], [-4.858, 4.675, 2.296], [-4.858, -2.805, 2.929], [-6.478, 0.0, 2.929], [-3.239, 0.0, 2.929], [-4.858, 2.805, 2.929], [0.0, 0.0, 2.929], [-1.619, 2.805, 2.929], [-3.239, 5.61, 2.929], [-4.778, -2.78, 4.991], [-6.48, -0.049, 4.899], [-3.328, -0.009, 4.979], [-4.763, 2.811, 4.927], [0.002, 0.015, 4.962], [-1.618, 2.787, 4.862], [-3.33, 5.666, 4.873], [-6.459, -3.629, 5.461], [-1.749, 4.64, 5.48], [-4.898, -0.93, 5.76], [-6.377, 1.842, 5.382], [-1.704, -0.932, 5.581], [-3.193, 1.848, 5.688], [-4.81, 4.638, 5.667], [-7.308, -0.03, 7.395], [-6.273, -5.244, 7.304], [-1.502, -0.587, 7.543], [-5.456, -3.043, 7.938], [-6.514, 1.826, 7.389], [-2.943, 4.1, 7.673], [-5.5, -1.116, 7.74], [-2.374, 1.382, 7.942], [-1.632, 5.489, 9.23], [-5.093, 2.898, 8.43], [-2.999, 7.103, 9.595], [-5.0, 1.468, 9.775], [-6.311, 4.788, 9.742], [-6.081, -0.466, 9.868], [-1.751, 0.998, 9.779], [-8.26, 2.054, 11.629], [-6.474, -4.1, 10.934], [-6.918, -2.065, 11.09], [-5.288, 5.419, 11.29], [-4.685, 7.296, 10.999], [-3.492, 1.145, 11.19], [-5.768, 0.108, 12.178], [-1.531, 6.283, 14.488], [-4.421, 2.612, 12.714], [-6.56, 1.951, 13.18], [-1.762, 1.603, 12.727], [-0.922, 4.19, 13.048], [-3.973, 4.282, 13.002], [-3.444, 7.135, 13.111], [-4.731, -0.446, 13.593], [-0.502, 1.366, 13.925], [-3.306, 1.776, 14.547], [-6.198, 5.34, 14.613], [-3.142, -0.988, 16.203], [-6.046, -0.001, 16.2], [-1.923, 8.209, 16.211], [-3.068, 4.944, 16.068], [-0.852, 2.83, 15.938], [-5.459, 2.916, 16.317], [-4.903, -3.065, 17.815], [-3.032, 1.645, 17.809], [-6.438, 2.052, 19.247], [-3.544, 6.966, 19.242], [-0.567, 1.177, 19.454], [-4.832, -0.425, 19.321], [-1.157, 4.271, 19.486], [-4.109, 4.08, 19.343], [-4.652, -3.082, 21.081], [-3.35, 1.617, 21.015], [-3.25, -0.995, 22.708], [-6.109, -0.016, 22.769], [-1.923, 8.235, 22.4], [-3.026, 4.959, 22.699], [-0.889, 2.996, 22.221], [-5.335, 2.977, 22.882]]}, "structure_relaxed_in_r2scan": {"lattice_angstrom": [[-1.619, 8.415, 0.0], [-6.478, -5.61, 0.0], [-1.268, -4.798, 39.394]], "species": ["O", "Gd", "O", "Gd", "Si", "Si", "Gd", "Gd", "O", "O", "Zn", "Gd", "Zn", "Zn", "O", "O", "O", "Gd", "Gd", "Zn", "Zn", "Zn", "Zn", "O", "O", "O", "O", "O", "O", "O", "Zn", "Zn", "Zn", "Zn", "Zn", "Zn", "Zn", "O", "O", "O", "O", "O", "O", "O", "Zn", "Zn", "Zn", "Zn", "Zn", "Zn", "Zn", "O", "O", "O", "O", "O", "O", "O", "Zn", "Zn", "Zn", "Zn", "Zn", "Zn", "Zn", "O", "O", "O", "O", "O", "O", "O", "Zn", "Zn", "Zn", "Zn", "Zn", "Zn", "Zn", "O", "O", "O", "O", "O", "O", "O", "Zn", "Zn", "Zn", "Zn", "Zn", "Zn", "Zn", "O", "O", "O", "O", "O", "O", "O", "Zn", "Zn", "Zn", "Zn", "Zn", "Zn", "Zn", "Zn", "Zn", "O", "Zn", "O", "Zn", "O", "Zn", "O", "Zn", "Gd", "O", "O", "Gd", "O", "O", "Gd", "O", "Zn", "O", "Gd", "O", "O", "O", "Gd", "O", "Gd", "Si", "Gd", "Si", "Si", "Gd", "Gd", "Si", "Gd", "Gd", "Gd", "Si", "Si", "Gd", "Gd", "Gd", "Gd", "Si", "Si", "Gd", "Si", "Gd", "Gd", "Si", "Gd", "Gd", "Gd", "Si", "Si"], "cartesian_positions_angstrom": [[-5.133, -2.844, -15.466], [-1.372, 6.48, -15.01], [-5.936, -0.133, -14.782], [-4.136, 1.298, -14.655], [-2.957, 4.207, -14.243], [-1.342, 0.348, -14.054], [-6.386, -1.95, -13.493], [-3.008, -2.213, -12.976], [-4.525, -0.68, -12.56], [-4.938, -3.239, -12.264], [-3.703, 3.102, -12.248], [-7.322, 3.159, -12.077], [-2.296, 1.025, -12.022], [-5.123, 1.086, -11.95], [-6.921, -1.483, -11.328], [-2.618, -2.256, -10.779], [-1.492, 7.289, -10.529], [-4.943, -1.64, -10.422], [-2.069, 5.167, -10.423], [-4.92, 4.052, -10.134], [-1.725, -0.414, -10.092], [-3.501, 1.617, -10.01], [-6.087, 1.741, -9.801], [-1.66, 4.711, -8.275], [-4.873, -1.02, -8.208], [-4.81, 4.651, -8.196], [-1.638, -0.89, -8.161], [-6.424, -3.7, -8.243], [-3.237, 1.873, -8.096], [-6.452, 1.831, -7.912], [-1.544, 2.793, -7.617], [-6.479, -5.525, -7.566], [-3.291, -0.031, -7.498], [-4.847, -2.897, -7.477], [-6.479, -0.091, -7.484], [-3.26, 5.665, -7.495], [-4.821, 2.833, -7.397], [-4.842, -2.814, -5.526], [-6.483, -0.032, -5.528], [-3.25, -0.007, -5.539], [-4.844, 2.808, -5.46], [-0.006, 0.013, -5.557], [-1.611, 2.811, -5.606], [-3.232, 5.62, -5.547], [-6.487, -3.736, -4.909], [-1.629, 4.651, -4.899], [-4.858, -0.945, -4.889], [-6.498, 1.86, -4.917], [-1.608, -0.918, -4.904], [-3.202, 1.867, -4.904], [-4.843, 4.685, -4.88], [-6.478, -3.74, -2.929], [-1.619, 4.675, -2.929], [-4.858, -0.935, -2.929], [-6.478, 1.87, -2.929], [-1.619, -0.935, -2.929], [-3.239, 1.87, -2.929], [-4.858, 4.675, -2.929], [-4.858, -2.805, -2.296], [-6.478, 0.0, -2.296], [-3.239, 0.0, -2.296], [-4.858, 2.805, -2.296], [0.0, 0.0, -2.296], [-1.619, 2.805, -2.296], [-3.239, 5.61, -2.296], [-4.858, -2.805, -0.316], [-6.478, 0.0, -0.316], [-3.239, 0.0, -0.316], [-4.858, 2.805, -0.316], [0.0, 0.0, -0.316], [-1.619, 2.805, -0.316], [-3.239, 5.61, -0.316], [-6.478, -3.74, 0.316], [-1.619, 4.675, 0.316], [-4.858, -0.935, 0.316], [-6.478, 1.87, 0.316], [-1.619, -0.935, 0.316], [-3.239, 1.87, 0.316], [-4.858, 4.675, 0.316], [-6.478, -3.74, 2.296], [-1.619, 4.675, 2.296], [-4.858, -0.935, 2.296], [-6.478, 1.87, 2.296], [-1.619, -0.935, 2.296], [-3.239, 1.87, 2.296], [-4.858, 4.675, 2.296], [-4.858, -2.805, 2.929], [-6.478, 0.0, 2.929], [-3.239, 0.0, 2.929], [-4.858, 2.805, 2.929], [0.0, 0.0, 2.929], [-1.619, 2.805, 2.929], [-3.239, 5.61, 2.929], [-4.796, -2.823, 4.959], [-6.508, -0.109, 4.867], [-3.33, -0.05, 4.978], [-4.796, 2.774, 4.903], [-0.029, -0.007, 4.945], [-1.629, 2.734, 4.875], [-3.319, 5.629, 4.878], [-6.454, -3.687, 5.462], [-1.717, 4.615, 5.469], [-4.922, -0.966, 5.743], [-6.433, 1.79, 5.311], [-1.699, -0.982, 5.624], [-3.225, 1.801, 5.648], [-4.844, 4.616, 5.676], [-7.375, -0.198, 7.53], [-6.172, -5.279, 7.388], [-1.47, -0.562, 7.563], [-5.314, -3.109, 7.992], [-6.559, 1.662, 7.276], [-3.051, 3.924, 7.495], [-5.52, -1.206, 7.656], [-2.307, 1.273, 7.935], [-1.385, 5.618, 9.376], [-4.877, 2.319, 8.048], [-2.91, 7.087, 9.732], [-4.892, 1.316, 9.668], [-6.494, 5.529, 9.977], [-5.906, -0.701, 9.973], [-1.679, 1.012, 9.773], [-8.167, 2.107, 11.685], [-6.462, -4.006, 11.034], [-7.249, -2.047, 11.25], [-5.376, 5.678, 11.625], [-4.618, 7.43, 11.153], [-3.438, 1.234, 11.212], [-5.715, 0.14, 12.217], [-1.465, 6.379, 14.698], [-4.356, 2.726, 12.716], [-6.504, 2.047, 13.247], [-1.744, 1.365, 12.853], [-0.96, 4.364, 13.188], [-3.97, 4.39, 13.093], [-3.415, 7.314, 13.226], [-4.736, -0.403, 13.655], [-0.475, 1.453, 14.03], [-3.335, 1.856, 14.651], [-6.18, 5.361, 14.713], [-3.138, -0.946, 16.339], [-6.062, 0.057, 16.287], [-1.902, 8.246, 16.306], [-3.08, 4.991, 16.203], [-0.875, 2.872, 15.997], [-5.419, 2.973, 16.484], [-5.01, -2.972, 17.905], [-2.977, 1.673, 17.935], [-6.45, 2.106, 19.37], [-3.575, 7.038, 19.376], [-0.584, 1.307, 19.729], [-4.824, -0.378, 19.445], [-1.175, 4.377, 19.661], [-4.133, 4.129, 19.376], [-4.6, -3.046, 21.223], [-3.449, 1.716, 21.167], [-3.245, -0.953, 22.896], [-6.116, 0.021, 22.932], [-1.868, 8.265, 22.574], [-3.022, 5.028, 22.873], [-0.88, 2.984, 22.338], [-5.327, 3.036, 23.085]]}}], "notes_on_the_results": {"why_null": "Values of rough_electron_barrier_at_the_opposite_face_eV that aren't known to be sound are left out.", "notes": ["in cell 1 one or more of the contact's atoms have at least four O neighbours, as in their oxide, which the mixed layer's thickness can miss; the barrier is that of this reacted interface", "in cell 1 the two interfaces together hold much more O than the semiconductor's formula gives, as the search could add and remove atoms; a real contact with less O to draw on could have another barrier", "at electron barriers under 0.37 eV the Fermi level is inside r²SCAN's own conduction band, whose electrons may hold the barrier up", "in its cell the two crystals have mixed, so the interface isn't abrupt: the barrier there is that of the mixed layer found, and not of the contact's own crystal and face, and the interface energy includes the heat of that reaction, as far as this thin cell and short search let it go", "the search could add or remove atoms at the chemical potentials given, as if from a reservoir, and the interface energy includes what that gained; had the two crystals been their only source, with pure elements left over, the same cells would give −2.33 J/m², or less if those elements reacted in turn", "the bulk lattices, and any relaxation that isn't's, with its printed forces, are from older builds, which hold a lanthanide's 4f shell in the core by other PAW files: pslibrary's, with an added f projector"]}, "run_times": ["structure search with the learned potential PET-MAD (162 atoms): 659 s on 16 vCPUs (AMD EPYC).", "r²SCAN relaxation in our DFT code (162 atoms): 1,837 s on 16 vCPUs (Intel Xeon).", "r²SCAN single point of a contact's cell in our DFT code (162 atoms): 125 s on 32 vCPUs (AMD EPYC).", "r²SCAN single point of the bulk semiconductor in our DFT code (4 atoms): 3 s on 16 vCPUs (AMD EPYC).", "r²SCAN single points of the bulk references in our DFT code, 5 runs (2 to 16 atoms): 3 to 12 s each on 8 vCPUs (AMD EPYC, Intel Xeon).", "r²SCAN single points of the bulk references in our DFT code (2 atoms): 5 s on 16 vCPUs (AMD EPYC)."]}